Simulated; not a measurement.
{"formula": "ErAu", "space_group": "Pm-3m", "property": "relaxed structure and ground state", "method": {"name": "r²SCAN+rVV10", "program": "our DFT code", "spin_orbit_shift_from": {"band gap": "r²SCAN+SOC in VASP"}, "in_general": "The crystal is relaxed with density functional theory in our DFT code, a plane-wave PAW code, using r²SCAN+rVV10, with spin. That is r²SCAN, a meta-GGA functional, with the nonlocal rVV10 term for dispersion forces. DFT starts from a learned potential's guess (PET-MAD or PET-OMat) where that lies near the starting structure, and from the starting structure too where the guess goes far. A few collinear magnetic orders are tried wherever a moment survives, and the relaxation keeps the starting symmetry unless such an order lowers it. All this is at 0 K, for perfectly ordered crystals, without zero-point energy, spin–orbit coupling or a Hubbard U.", "caveats": ["Holding 4f in the core leaves false steps in formation energy. Beyond La's own error against measurement, our sesquioxides in plain r²SCAN are bound too weakly by 0.4 eV for each Pr, 0.25 for Nd and 0.1 for Sm, and too strongly by up to 0.1 for Tb to Er and 0.2 for Tm.", "The steps are smaller in alloys. The energy above competing phases mostly cancels these steps. A frozen 4f shell overstates the lanthanides' contraction. In our r²SCAN tests against measured cells, insulators' volumes were typically 2% too large with Pr or Nd and 1 to 2% too small with Dy to Tm, against 0.5% too large with Y, La or Lu.", "Our PAW files hold the 4f electrons of Er in the core, as those of a trivalent ion, so its 4f moments and levels are left out unless a method treats that shell by name."]}, "notes": ["Er is calculated as trivalent, with its 4f electrons held in the core, so their moment and levels are left out. Its PAW file is pslibrary's, regenerated by Quantum ESPRESSO 7.5's atomic code with an added f projector that was set by agreement with VASP.", "Holding 4f in the core leaves false steps in formation energy. Beyond La's own error against measurement, our sesquioxides in plain r²SCAN are bound too weakly by 0.4 eV for each Pr, 0.25 for Nd and 0.1 for Sm, and too strongly by up to 0.1 for Tb to Er and 0.2 for Tm. Gd's and Lu's, with 4f in the valence, are 0.15 and 0.2 too weak on that scale. The steps are smaller in alloys. The energy above competing phases mostly cancels these steps. A frozen 4f shell overstates the lanthanides' contraction. In our r²SCAN tests against measured cells, insulators' volumes were typically 2% too large with Pr or Nd and 1 to 2% too small with Dy to Tm, against 0.5% too large with Y, La or Lu."], "structure": {"cell": {"a": 3.517}, "sites": [["Er", "1a", 0, 0, 0], ["Au", "1b", 0.5, 0.5, 0.5]], "relaxed_in": "r²SCAN+rVV10", "starting_structure": "a measured one from the Crystallography Open Database", "before_relaxation": {"space_group": "Pm-3m", "cell": {"a": 3.535}, "sites": [["Er", "1a", 0, 0, 0], ["Au", "1b", 0.5, 0.5, 0.5]]}}, "values": {"volume_Å3_per_atom": 21.75, "density_g_per_cm3": 13.91, "band_gap_eV": 0.0, "band_gap_with_spin_orbit_eV": 0.0, "magnetic_order_without_4f_moments": "none"}, "measured": ["Measured at an unlisted temperature: a = 3.535 Å (McMasters et al., Journal of the Less Common Metals, 1971; COD 1510124). The relaxed volume is 1.5% smaller."], "notes_on_the_results": {"notes": ["Relaxed ErAu: space group Pm-3m, 2 atoms in the primitive cell, 21.75 Å³ per atom, 13.91 g/cm³", "Neighbours: Er has 8 Au at 3.05 Å and 6 Er at 3.52 Å. Au has 8 Er at 3.05 Å and 6 Au at 3.52 Å.", "Formation energy: −0.966 eV per atom, from hcp Er (space group P6_3/mmc; taken without spin, though weak 5d moments would lower it by about 20 meV per atom) and fcc Au (space group Fm-3m).", "Magnetism: no moments. No lower state came from starting with parallel spins. Er's 4f moment is left out, since its 4f electrons are held in the core.", "Band gap (r²SCAN+rVV10): none, so it is a metal. The density of states at the Fermi level, averaged over about 0.1 eV, is 0.45 per eV per atom.", "In VASP's r²SCAN it is a metal with spin–orbit coupling and without it. The coupling hardly changes the density of states at the Fermi level.", "In VASP's r²SCAN the coupling lowers the formation energy by 0.002 eV per atom, which would take the value in our DFT code's r²SCAN+rVV10 to −0.968."]}, "run_times": {"this_calculation": ["Our DFT code, r²SCAN+rVV10 single point, 4 runs (2 atoms): from 2 s (1,372 k-points, light settings) to 6 s (1,372 k-points, spin-polarised, light settings) on 4 vCPUs (AMD EPYC), summing to 15 s.", "Our DFT code, r²SCAN+rVV10 relaxation, 2 runs (2 atoms): 14 s (2,048 k-points, 5 steps) and 16 s (5,324 k-points, 4 steps) on 4 vCPUs (AMD EPYC).", "Our DFT code, r²SCAN+rVV10 single point with band energies (2 atoms, 11×11×11 k-mesh, bands at 176 k-points): 4 s on 4 vCPUs (AMD EPYC)."]}}